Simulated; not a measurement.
{"film": "amorphous Ga–Zn oxide (Ga:Zn = 1:2)", "defect": "none", "method": "Plane-wave PAW DFT in VASP 6.6.1, with the potentials In_d, Ga_d_GW, Zn, O and H, at 450 eV, in a periodic amorphous cell of about 72 metal atoms, made self-consistent at the one k-point (¼, ¼, ¼). Each run begins with a rough one in PBEsol, which in a charged cell gives a BRMIX warning, as it starts from neutral atoms. Every run is a single point at a structure that r²SCAN relaxed in our DFT code, in a cell that a learned potential had quenched. The O K edge is the absorption of X-rays by one O's 1s electron, in the dipole approximation, as the mean of three polarisations. The cell is made self-consistent, without spin, with a whole 1s electron or half of one taken from that O and from the cell, in the meta-GGA r²SCAN or LAK. With that density held, the empty levels are found at four special k-points. A line's energy is its level, plus the cost in total energy of the whole hole in the same functional, plus one constant for each method, which puts crystalline ZnO's highest peak at 537.6 eV, the median of seven published spectra, which span 1.1 eV. Lines are Gaussians, 1 eV wide at half height, and there are no vibrations or excitations of a second electron. Everything is for 528 to 548 eV. The edge is where the cross-section first reaches 0.25 Mb, the mean energy is weighted by it, and a peak is a maximum that stands out by 3% of the highest. An initial-state shift is the depth of r²SCAN's 1s level with no hole, less the mean in the perfect cell. The O were drawn at random. In, Ga and Zn count as bonded to O within 2.65, 2.35 and 2.5 Å, and to H within 2.45, 2.2 and 2.25, and H to O within 1.3.", "film's_making": "The film is modelled by 7 cubic, periodic and stoichiometric cells of 156 atoms, with no surface and no hydrogen of their own. A learned potential cooled each from a melt, at 30 K/ps from 1,900 to 700 K, at no pressure. Most compositions were cooled more slowly, but those like this one then tend to crystallise. 1 more of this film's cells was dropped for beginning to crystallise. r²SCAN relaxed the cells to zero pressure, though a cube keeps a shear stress of about 1 GPa, and aged them: it put a vacancy (neutral, and +2) or a proton at each O, or a hydride beside each metal atom, relaxed, undid that and relaxed again, and kept any form that was over 0.04 eV lower with no O–O or metal–metal bond. A wider search can still find lower ones. A sputtered or ALD film isn't made so, and its structure may differ.", "known_errors": "At three sites in r²SCAN with a whole hole, a 3×3×3 mesh in place of the four k-points changed the cross-section by 1% on average, and moved the edge and peaks by at most 0.1 eV, though a faint peak can come or go. No larger cell was tried, and no second code has repeated a spectrum.", "lab_check": "Six measured peaks of crystalline β-Ga₂O₃, In₂O₃ and Mg(OH)₂ were compared with our nearest ones. On the scale that we had fixed beforehand, from the highest peaks of ZnO and MgO, r²SCAN's with a whole hole were 1.0 eV off on average, or 30% of the peaks' spacing, which misses our bar of 15%. That matched different peaks of MgO, so after seeing the spectra we set the scale here on ZnO alone. On it the miss is 0.5 eV (15%) with a whole hole in either functional, which is no fresh test. Half a hole does as well on the oxides, but gives no separate first peak in the hydroxide. The heights weren't checked, and we found no measured spectrum of a film like these or of a defect.", "summary_of": "O K edges", "density_g/cm³": 5.14, "cells": 7, "the edge of an O drawn at random, in eV": {"values": 56, "mean": {"r²SCAN, whole hole": 532.43, "r²SCAN, half a hole": 532.42, "LAK, whole hole": 532.33}, "standard_deviation": {"r²SCAN, whole hole": 0.34, "r²SCAN, half a hole": 0.39, "LAK, whole hole": 0.35}, "least": {"r²SCAN, whole hole": 531.5, "r²SCAN, half a hole": 531.37, "LAK, whole hole": 531.37}, "most": {"r²SCAN, whole hole": 533.28, "r²SCAN, half a hole": 533.28, "LAK, whole hole": 533.21}, "mean_by_the_atom's_neighbours,_or_for_a_hydroxyl's_H_by_its_O's": {"Ga2Zn (12 values)": {"r²SCAN, whole hole": 532.59, "r²SCAN, half a hole": 532.68, "LAK, whole hole": 532.5}, "Ga2Zn2 (5 values)": {"r²SCAN, whole hole": 532.64, "r²SCAN, half a hole": 532.65, "LAK, whole hole": 532.55}, "GaZn2 (11 values)": {"r²SCAN, whole hole": 532.22, "r²SCAN, half a hole": 532.2, "LAK, whole hole": 532.12}, "GaZn3 (18 values)": {"r²SCAN, whole hole": 532.52, "r²SCAN, half a hole": 532.51, "LAK, whole hole": 532.4}, "Zn4 (6 values)": {"r²SCAN, whole hole": 532.15, "r²SCAN, half a hole": 532.02, "LAK, whole hole": 532.02}}}, "the mean energy of an O drawn at random, in eV": {"values": 56, "mean": {"r²SCAN, whole hole": 538.67, "r²SCAN, half a hole": 539.03, "LAK, whole hole": 538.61}, "standard_deviation": {"r²SCAN, whole hole": 0.18, "r²SCAN, half a hole": 0.22, "LAK, whole hole": 0.19}, "least": {"r²SCAN, whole hole": 538.27, "r²SCAN, half a hole": 538.59, "LAK, whole hole": 538.19}, "most": {"r²SCAN, whole hole": 539.09, "r²SCAN, half a hole": 539.52, "LAK, whole hole": 539.05}, "mean_by_the_atom's_neighbours,_or_for_a_hydroxyl's_H_by_its_O's": {"Ga2Zn (12 values)": {"r²SCAN, whole hole": 538.74, "r²SCAN, half a hole": 539.16, "LAK, whole hole": 538.69}, "Ga2Zn2 (5 values)": {"r²SCAN, whole hole": 538.69, "r²SCAN, half a hole": 539.09, "LAK, whole hole": 538.66}, "GaZn2 (11 values)": {"r²SCAN, whole hole": 538.65, "r²SCAN, half a hole": 538.99, "LAK, whole hole": 538.59}, "GaZn3 (18 values)": {"r²SCAN, whole hole": 538.67, "r²SCAN, half a hole": 539.01, "LAK, whole hole": 538.61}, "Zn4 (6 values)": {"r²SCAN, whole hole": 538.62, "r²SCAN, half a hole": 538.89, "LAK, whole hole": 538.54}}}, "film's_spectrum,_as_the_mean_of_56_O": {"cross-section_in_Mb_at_every_0.5_eV_from_528_eV": {"r²SCAN, whole hole": "0.00 0.00 0.00 0.00 0.00 0.00 0.02 0.06 0.14 0.28 0.50 0.75 0.95 1.06 1.07 1.02 0.95 0.92 0.89 0.84 0.76 0.69 0.62 0.56 0.52 0.49 0.47 0.46 0.45 0.43 0.41 0.39 0.38 0.37 0.36 0.36 0.35 0.35 0.36 0.36 0.36", "r²SCAN, half a hole": "0.00 0.00 0.00 0.00 0.00 0.01 0.04 0.09 0.17 0.28 0.43 0.60 0.77 0.93 1.02 1.05 1.06 1.10 1.11 1.06 0.98 0.90 0.83 0.75 0.69 0.65 0.62 0.60 0.58 0.55 0.51 0.49 0.47 0.45 0.44 0.42 0.41 0.41 0.41 0.41 0.41", "LAK, whole hole": "0.00 0.00 0.00 0.00 0.00 0.01 0.03 0.07 0.17 0.33 0.54 0.77 0.95 1.03 1.03 0.97 0.92 0.89 0.86 0.79 0.72 0.65 0.59 0.54 0.49 0.46 0.45 0.44 0.43 0.42 0.40 0.38 0.37 0.37 0.36 0.35 0.35 0.35 0.35 0.35 0.35"}, "peaks_in_eV_(and_Mb)": {"r²SCAN, whole hole": "534.8 (1.07)", "r²SCAN, half a hole": "536.9 (1.11)", "LAK, whole hole": "534.7 (1.04)"}, "edge_eV": {"r²SCAN, whole hole": 532.4, "r²SCAN, half a hole": 532.37, "LAK, whole hole": 532.29}, "mean_energy_eV": {"r²SCAN, whole hole": 538.67, "r²SCAN, half a hole": 539.03, "LAK, whole hole": 538.61}}}